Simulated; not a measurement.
{"series": "on bare Cu(111): M(CO)₆ dissociates at its bond to CO", "what_changes": "the central atom M", "about": "These values are gathered from the members' own records, and the series may have further members that aren't given here. A pair of members is compared in the methods that have both. The methods disagree on it if two put it in opposite orders, each by more than any stated margin, and it's otherwise too close to tell if one is within that margin. Signs are counted likewise. A percentage is null where the mean size is within the margin. Agreement between methods doesn't show that they're right.", "quantities": [{"quantity": "the largest rise on the whole way from the reactants to the products, any desorption included, in eV", "methods_and_checks": ["Plane-wave PAW DFT on slabs in the DFT code, with no zero-point terms. A learned potential proposed the structures, r²SCAN+rVV10 converged them, and any other method is a single point on those. This sort of step missed our check against measurements. Against 10 barriers from the gas to the dissociation of H₂, CH₄ and NH₃ on elemental metals, derived from experiments, r²SCAN+rVV10 was off by 0.34 eV on average (55% of their mean size), and too low in 9. Of 24 differences over 0.3 eV between those cases, r²SCAN+rVV10 had the right sign in 24, and was off by 0.26 eV (35%) on average. Most of the references are for a rigid face, where ours relaxes. That of H₂ on Ru is on the way in from the gas, where ours is a later saddle. No precursor was checked. RPBE has no dispersion term, so can put a state that dispersion binds, as it does a large adsorbed molecule, far too high. The methods' agreement is therefore also counted without it."], "members": [{"member": "Mo", "note": "No saddle was found.", "r²SCAN+rVV10": 0.0}, {"member": "W", "note": "Its own record lists a doubt.", "r²SCAN+rVV10": 0.01, "rev-vdW-DF2": 0.12, "RPBE": 2.01}]}, {"quantity": "the adsorption energy, in eV", "methods_and_checks": ["Plane-wave PAW DFT on slabs in the DFT code, with no zero-point terms. A learned potential proposed the structures, r²SCAN+rVV10 converged them, and any other method is a single point on those. This sort of step missed our check against measurements. Against 10 barriers from the gas to the dissociation of H₂, CH₄ and NH₃ on elemental metals, derived from experiments, r²SCAN+rVV10 was off by 0.34 eV on average (55% of their mean size), and too low in 9. Of 24 differences over 0.3 eV between those cases, r²SCAN+rVV10 had the right sign in 24, and was off by 0.26 eV (35%) on average. Most of the references are for a rigid face, where ours relaxes. That of H₂ on Ru is on the way in from the gas, where ours is a later saddle. No precursor was checked. RPBE has no dispersion term, so can put a state that dispersion binds, as it does a large adsorbed molecule, far too high. The methods' agreement is therefore also counted without it."], "members": [{"member": "Mo", "r²SCAN+rVV10": -0.66, "rev-vdW-DF2": -0.03, "RPBE": 1.85}, {"member": "W", "note": "Its own record lists a doubt.", "r²SCAN+rVV10": -0.52, "rev-vdW-DF2": 0.09, "RPBE": 1.94}], "agreement": {"margin": 0.03, "all methods but RPBE": {"on_each_member's_sign": {"agree": 0, "disagree": 1, "too_close_to_tell": 1}, "on_each_pair's_order": {"agree": 1, "disagree": 0}}, "all methods": {"on_each_member's_sign": {"agree": 0, "disagree": 2}, "on_each_pair's_order": {"agree": 1, "disagree": 0}}, "rev-vdW-DF2 against r²SCAN+rVV10": {"on_each_member's_sign": {"agree": 0, "disagree": 1, "too_close_to_tell": 1}, "on_each_pair's_order": {"agree": 1, "disagree": 0}, "mean_difference": 0.62, "mean_absolute_difference_as_percent_of_the_mean_size": 105.1, "mean_absolute_difference_in_changes_between_members_as_percent_of_their_mean_size": 14.3}, "RPBE against r²SCAN+rVV10": {"on_each_member's_sign": {"agree": 0, "disagree": 2}, "on_each_pair's_order": {"agree": 1, "disagree": 0}, "mean_difference": 2.49, "mean_absolute_difference_as_percent_of_the_mean_size": 421.2, "mean_absolute_difference_in_changes_between_members_as_percent_of_their_mean_size": 35.7}}}, {"quantity": "the reaction energy, in eV", "methods_and_checks": ["Plane-wave PAW DFT on slabs in the DFT code, with no zero-point terms. A learned potential proposed the structures, r²SCAN+rVV10 converged them, and any other method is a single point on those. This sort of step missed our check against measurements. Against 10 barriers from the gas to the dissociation of H₂, CH₄ and NH₃ on elemental metals, derived from experiments, r²SCAN+rVV10 was off by 0.34 eV on average (55% of their mean size), and too low in 9. Of 24 differences over 0.3 eV between those cases, r²SCAN+rVV10 had the right sign in 24, and was off by 0.26 eV (35%) on average. Most of the references are for a rigid face, where ours relaxes. That of H₂ on Ru is on the way in from the gas, where ours is a later saddle. No precursor was checked. RPBE has no dispersion term, so can put a state that dispersion binds, as it does a large adsorbed molecule, far too high. The methods' agreement is therefore also counted without it."], "members": [{"member": "Mo", "r²SCAN+rVV10": -1.87, "rev-vdW-DF2": -1.23, "RPBE": 0.68}, {"member": "W", "note": "Its own record lists a doubt.", "r²SCAN+rVV10": -1.82, "rev-vdW-DF2": -1.16, "RPBE": 0.74}], "agreement": {"margin": 0.03, "all methods but RPBE": {"on_each_member's_sign": {"agree": 2, "disagree": 0}, "on_each_pair's_order": {"agree": 1, "disagree": 0}}, "all methods": {"on_each_member's_sign": {"agree": 0, "disagree": 2}, "on_each_pair's_order": {"agree": 1, "disagree": 0}}, "rev-vdW-DF2 against r²SCAN+rVV10": {"on_each_member's_sign": {"agree": 2, "disagree": 0}, "on_each_pair's_order": {"agree": 1, "disagree": 0}, "mean_difference": 0.65, "mean_absolute_difference_as_percent_of_the_mean_size": 35.2, "mean_absolute_difference_in_changes_between_members_as_percent_of_their_mean_size": 40.0}, "RPBE against r²SCAN+rVV10": {"on_each_member's_sign": {"agree": 0, "disagree": 2}, "on_each_pair's_order": {"agree": 1, "disagree": 0}, "mean_difference": 2.56, "mean_absolute_difference_as_percent_of_the_mean_size": 138.5, "mean_absolute_difference_in_changes_between_members_as_percent_of_their_mean_size": 20.0}}}]}